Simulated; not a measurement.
{"formula": "YCu3Ni4O12", "space_group": "Im-3", "property": "optical response and colour of a metal", "method": {"name": "r²SCAN+U (U = 3 eV on Cu and 2.4 eV on Ni)", "program": "dft", "known_error": "In our tests on 21 metals, its reflectance near 633 nm missed the measured one by 4 percentage points in the median, but by 19 to 28 in copper, TiN and AuAl₂, and in an earlier test by 38 in VN."}, "notes": ["The spectrum is that of independent particles, without local fields or spin–orbit coupling. The free electrons' damping isn't calculated, but taken as 0.1 eV. The transitions between bands are smeared by 0.1 eV, and their lifetimes, which would smooth peaks and dips, are left out.", "A reflectance is a flat surface's at normal incidence, and the colour is that of its mirror reflection in daylight. They and ε are means over polarisations. The film is free-standing and has that mean ε, and the sunlight is AM1.5G. The sphere is far smaller than the wavelength, and a value for a range is a mean over photon energy. The dip is the lowest clear local minimum from 390 to 750 nm, and its place is only rough.", "These are the figures of the magnetic order that is given, and can change much with that order. The plasma energy and colour can be far off if the moments are false.", "The lowest plasmon is taken as the first energy at which ε₁ rises through zero with an ε₂ under 2, or under 5 if that zero is sharp.", "The remaining notes are on the crystal's structure and ground state.", "r²SCAN+U can choose the wrong magnetic order, or give one to a crystal that really has none."], "caution": "The crystal's structure or ground state is in some doubt; see the notes after the results.", "values": {"unscreened_plasma_energy_of_free_electrons_eV": 2.56, "lowest_plasmon_eV": null, "interband_onset_eV": null, "reflectance_percent": {"450 nm": 29, "550 nm": 28, "633 nm": 31, "650 nm": 31}, "permittivity_at_633_nm": {"ε1": 2.6, "ε2": 7.2}, "dip_in_reflectance": {"wavelength_nm": 520, "reflectance_percent": 23}, "interband_ε2": {"0.5 eV": 29, "0.75 eV": 14, "1 eV": 14, "1.25 eV": 11, "1.5 eV": 9.1, "2 eV": 7.3, "3 eV": 6.9, "5 eV": 3.5}, "colour_CIELAB": {"L*": 60, "a*": 9, "b*": 0, "C*": 9}, "sunlight_absorbed_by_an_opaque_piece_percent": 61, "daylight_through_a_10_nm_film_percent": 56, "absorption_of_a_small_sphere_in_water_um2_per_um3": {"400 to 700 nm": 20, "700 to 1350 nm": 12}, "mean_interband_ε2_from_800_to_2500_nm": 14}, "structure": {"cell": {"a": 7.186}, "sites": [["Y", "2a", 0, 0, 0], ["Cu", "6b", 0, 0.5, 0.5], ["Ni", "8c", 0.25, 0.25, 0.25], ["O", "24g", 0, 0.171, 0.3058]], "relaxed_in": "r²SCAN+U (U = 3 eV on Cu and 2.4 eV on Ni)", "starting_structure": "a calculated one from the Materials Project"}, "ground_state": {"method": "r²SCAN+U", "program": "dft", "energy_above_hull_meV_per_atom": 38, "magnetic_order": "ferromagnetic"}, "notes_on_the_results": {"notes": ["The mean ε₁ first rises through zero at 0.91 eV, but with an ε₂ of 13 that is too damped to count as a plasmon. The mean ε has no plasmon up to 24 eV.", "Up to 8 eV, the mean ε₂ of the transitions between bands has a local peak of 8.3 at 3.7 eV. It is already over 1 at 0.3 eV, the lowest energy that is looked at, so no onset is given.", "Between 0.5 and 5 eV, a small sphere of it in water absorbs with its most prominent peak at 4.48 eV, where its cross-section for each volume is 74 μm² per μm³ and ε is −0.41 + 4.1i. The sphere's plasmon needs ε₁ near −3.5 and a small ε₂.", "The remaining notes are on the crystal's structure and ground state.", "The Ni ions lie on a symmetry axis and, by a rough count from the net moment, may have their d level partly filled, and no run started from a Jahn–Teller distortion that alternates from ion to ion. So r²SCAN+U could have missed a gap that needs such a distortion, or an order of the orbitals or charges.", "The crystal comes out as a metal with its U, which suits insulators: a U favours moments, and an order of charges or orbitals that would open a gap can be missed."]}, "run_times": {"this_property": ["r²SCAN+U single point with independent-particle optics (20 atoms, 8×8×8 k-mesh, 199 bands, k·p interpolation between the k-points, spin-polarised): 61 s on 16 vCPUs (AMD EPYC)."]}}